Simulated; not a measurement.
{"formula": "ZnScGaO4", "space_group": "R3m", "property": "elastic stiffness", "method": {"name": "r²SCAN, from the stresses under strains of about 1% with the atoms relaxed, at 0 K", "program": "dft", "known_error": "In our tests of r²SCAN on semiconductors and insulators without moments, the bulk modulus was typically 6% from the measured one (167 crystals), and the shear modulus 4%, mostly too high (57)."}, "notes": ["The constants are the independent ones, in Voigt's notation, with x along a and y in the plane of a and b.", "The first three moduli are a polycrystal's, as Hill's means of Reuss's and Voigt's bounds, and they give the sound speeds and the Debye temperature. The hydrostatic bulk modulus is a single crystal's, in the limit of zero pressure. The minimum conductivity is Cahill's estimate of what vibrations alone would carry in the same solid fully disordered, at high temperature, and isn't the crystal's.", "An elastically stable crystal can still have unstable vibrations.", "The remaining notes are on the crystal's structure and ground state.", "The gap in r²SCAN is typically 20 to 30% too narrow, by our tests."], "values": {"bulk_modulus_GPa": 185, "shear_modulus_GPa": 69.0, "young_modulus_GPa": 184, "poisson_ratio": 0.33, "elastically_stable": true, "elastic_constants_GPa": {"C11": 286, "C12": 147, "C13": 130, "C33": 283, "C44": 65.1, "C14": -7.8}, "density_g_per_cm3": 5.14, "hydrostatic_bulk_modulus_GPa": 185, "bulk_modulus_bounds_GPa": [185, 186], "shear_modulus_bounds_GPa": [68.4, 69.6], "universal_anisotropy_index": 0.09, "bulk_over_shear_modulus": 2.69, "young_moduli_along_x_y_z_GPa": [190, 190, 205], "linear_compressibilities_along_x_y_z_per_TPa": [1.72, 1.72, 1.95], "longitudinal_sound_speed_km_per_s": 7.35, "transverse_sound_speed_km_per_s": 3.66, "mean_sound_speed_km_per_s": 4.11, "debye_temperature_K": 546, "minimum_lattice_thermal_conductivity_W_per_m_K": 1.6}, "structure": {"cell": {"a": 3.271, "c": 25.517}, "sites": [["Zn", "3a", 0, 0, 0], ["Sc", "3a", 0, 0, 0.2169], ["Ga", "3a", 0, 0, 0.4347], ["O", "3a", 0, 0, 0.102], ["O", "3a", 0, 0, 0.3575], ["O", "3a", 0, 0, 0.5113], ["O", "3a", 0, 0, 0.9234]], "relaxed_in": "r²SCAN", "starting_structure": "a calculated one, made by putting other elements into a structure from the Materials Project or the Crystallography Open Database and relaxing it with the learned potential PET-OMat"}, "ground_state": {"method": "r²SCAN", "program": "dft", "energy_above_hull_meV_per_atom": 36, "magnetic_order": "none"}, "run_times": {"this_property": ["r²SCAN relaxation in a fixed cell for the elastic constants, 5 runs (7 atoms, 338 k-points): from 11 s (3 steps) to 66 s (5 steps) on 4 vCPUs, summing to 2.6 min."]}}